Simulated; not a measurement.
{"formula": "Pb2TiO(SeO3)2ClF", "space_group": "P2_1", "property": "dielectric response", "method": {"name": "r²SCAN perturbation theory, at 0 K", "program": "dft", "known_error": "In our tests of r²SCAN on salts of Pb or Bi, without spin–orbit coupling, the static permittivity was typically 17% from the measured one and up to 68% (12 crystals), and no electronic permittivity under 10 was compared with a measurement."}, "notes": ["r²SCAN can greatly overstate the polar distortion of a salt of Pb or Bi, and the frequencies and the static permittivity may then be well off.", "The indices and the reflectance, at normal incidence, hold well below the gap and above the vibrations, and the polarisability is by Clausius and Mossotti's relation. A single permittivity is a mean over directions, and the single index and the reflectance follow from the mean electronic permittivity. The principal indices are listed lowest first, and the birefringence is their spread.", "Tensors have x along a and y in the plane of a and b, and a Born tensor is that of the atom at its site's listed position, with a row for each direction of the field. An element's sites are numbered in the structure's order.", "The listed frequencies are harmonic, at Γ and transverse, with each degenerate set given once. Stability away from Γ wasn't calculated.", "The static permittivity is for a cell that keeps its shape, so it leaves out any part from a piezoelectric strain.", "The remaining notes are on the crystal's structure and ground state.", "The gap in r²SCAN is typically 20 to 30% too narrow, by our tests."], "structure": {"cell": {"a": 8.363, "b": 5.38, "c": 10.792, "beta": 111.65}, "sites": [["Pb", "2a", 0.1668, 0, 0.1889], ["Pb", "2a", 0.2944, 0.5405, 0.5033], ["Ti", "2a", 0.3492, 0.5441, 0.9555], ["Se", "2a", 0.125, 0.0386, 0.8073], ["Se", "2a", 0.4902, 0.5451, 0.278], ["Cl", "2a", 0.1238, 0.0624, 0.4465], ["O", "2a", 0.0886, 0.5904, 0.2651], ["O", "2a", 0.1228, 0.7686, 0.892], ["O", "2a", 0.1689, 0.2599, 0.9312], ["O", "2a", 0.3246, 0.6095, 0.1293], ["O", "2a", 0.4169, 0.2965, 0.337], ["O", "2a", 0.4414, 0.7715, 0.3701], ["O", "2a", 0.4714, 0.8382, 0.9637], ["F", "2a", 0.3241, 0.4824, 0.7772]], "relaxed_in": "r²SCAN", "starting_structure": "a measured one from the Crystallography Open Database"}, "values": {"static_permittivity": 29.3, "electronic_permittivity": 4.26, "ionic_permittivity": 25.1, "refractive_index": 2.06, "principal_refractive_indices": [1.957, 2.061, 2.166], "birefringence": 0.208, "reflectance_below_the_gap": 0.12, "electronic_polarisability_Å3_per_formula_unit": 28.0, "static_permittivity_tensor": [[19.6, 0, 6.5], [0, 45.5, 0], [6.5, 0, 22.9]], "electronic_permittivity_tensor": [[3.93, 0, 0.18], [0, 4.69, 0], [0.18, 0, 4.15]], "born_charges_e": [{"site": "Pb1", "mean": 3.29, "tensor": [[3.16, -0.09, 0.19], [-0.21, 3.8, -0.06], [0.13, 0.01, 2.92]]}, {"site": "Pb2", "mean": 3.5, "tensor": [[3.05, 0.04, 0.56], [0.1, 3.62, -0.25], [0.47, -0.27, 3.83]]}, {"site": "Ti", "mean": 6.05, "tensor": [[5.54, 0.36, 0.17], [-0.25, 7.46, -0.84], [0.09, 0.42, 5.16]]}, {"site": "Se1", "mean": 3.0, "tensor": [[2.54, -0.14, 1.11], [-0.23, 3.85, -0.15], [1.06, -0.29, 2.63]]}, {"site": "Se2", "mean": 2.82, "tensor": [[1.61, 0.14, -0.59], [0.01, 3.23, -0.17], [-0.21, -0.3, 3.62]]}, {"site": "Cl", "mean": -1.64, "tensor": [[-1.22, -0.1, 0.09], [-0.04, -2.14, -0.14], [0.2, -0.1, -1.55]]}, {"site": "O1", "mean": -2.04, "tensor": [[-2.31, -0.59, -0.84], [-0.7, -1.83, 0.12], [-1.44, -0.14, -1.97]]}, {"site": "O2", "mean": -2.23, "tensor": [[-1.94, 0.32, -0.57], [-0.21, -3.18, 1.04], [-0.45, 0.63, -1.56]]}, {"site": "O3", "mean": -2.13, "tensor": [[-1.75, -0.95, -0.53], [-0.35, -2.81, -0.89], [-0.34, -0.74, -1.85]]}, {"site": "O4", "mean": -2.18, "tensor": [[-1.41, 0.51, 0.82], [0.58, -1.53, 0.11], [-0.04, -0.1, -3.6]]}, {"site": "O5", "mean": -1.95, "tensor": [[-1.67, -0.28, -0.11], [-0.72, -2.53, 0.3], [0.17, 0.42, -1.66]]}, {"site": "O6", "mean": -2.06, "tensor": [[-1.86, -0.16, -0.05], [0.14, -2.26, -0.45], [0.23, -0.58, -2.06]]}, {"site": "O7", "mean": -2.91, "tensor": [[-2.73, -1.85, -0.68], [-2.64, -4.61, -0.98], [-0.42, -0.32, -1.38]]}, {"site": "F", "mean": -1.54, "tensor": [[-1.03, 0.02, 0.43], [0.08, -1.08, -0.26], [0.56, -0.24, -2.52]]}], "infrared_active_frequencies_cm-1": [35, 37, 45, 47, 53, 53, 54, 57, 60, 64, 72, 77, 86, 90, 92, 92, 98, 98, 100, 106, 113, 114, 120, 122, 128, 137, 140, 146, 146, 151, 158, 160, 164, 173, 184, 184, 192, 192, 202, 207, 222, 226, 241, 250, 257, 259, 293, 293, 327, 331, 342, 351, 357, 370, 388, 405, 416, 416, 428, 429, 458, 474, 479, 505, 520, 534, 536, 559, 650, 651, 665, 675, 689, 698, 707, 765, 801, 803, 815, 816, 873], "permittivity_that_each_adds": [0.03, 0.54, 0.04, 0.28, 1.45, 1.41, 1.82, 0.26, 0.45, 0.21, 0.04, 1.35, 1.31, 0.62, 1.57, 2.31, 0.01, 0.66, 0.16, 0.23, 0.2, 0.02, 0.49, 0.29, 0.85, 0.02, 0.35, 2.15, 0.01, 0.47, 0.11, 0.02, 0.14, 1.29, 0.1, 0.01, 0.08, 0.49, 0.07, 0.08, 0.01, 0.02, 0.21, 0.02, 0.29, 0.09, 0.24, 0.01, 0.05, 0.01, 0.11, 0.16, 0.07, 0.0, 0.03, 0.03, 0.03, 0.09, 0.03, 0.04, 0.01, 0.26, 0.03, 0.07, 0.14, 0.35, 0.15, 0.01, 0.06, 0.01, 0.16, 0.0, 0.11, 0.11, 0.04, 0.0, 0.01, 0.01, 0.01, 0.0, 0.04], "other_optical_frequencies_cm-1": [], "highest_polar_longitudinal_frequency_cm-1": 892}, "ground_state": {"method": "r²SCAN", "program": "dft", "energy_above_hull_meV_per_atom": 0, "magnetic_order": "none"}, "notes_on_the_results": {"notes": ["Of the 25.1 that the ions add to the mean permittivity, 2.31 comes from the vibration at 92 cm⁻¹ (kinetic energy 35% O, 22% Pb, 21% Se and 16% Cl) and 2.15 from that at 146 cm⁻¹ (32% Cl, 26% O, 19% Se and 16% Ti). The lowest vibration that adds 0.1 or more is at 37 cm⁻¹ (76% Pb and 11% Se), and adds 0.54. The polar vibrations' mean frequency, weighted by what each adds and taken over inverse squares, is 81 cm⁻¹.", "The lowest optical vibration's kinetic energy is 78% Pb and 10% Se, and the highest one's 91% O."]}, "run_times": {"this_property": ["r²SCAN DFPT Γ-point phonons, permittivity and Born charges with their ground state (28 atoms, 36 k-points, further k-points of its own for the field's response): 1.8 min on 16 vCPUs (AMD EPYC)."]}}